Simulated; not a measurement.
{"formula": "Mg5Cu4Zn", "space_group": "P4/mmm", "property": "orbital make-up of the electronic states", "method": {"name": "r²SCAN, with Löwdin's projections of the states", "program": "our DFT code", "known_error": "In our tests on 61 crystals, our DFT code and VASP agreed within 0.05 eV on a centre and 1 point on a share nine times in ten, but another choice of orbitals often changes a share by 10 to 60% of itself, and typically moves a centre by 0.1 eV, or by 0.3 for an early metal's d and 0.7 for a metal's p."}, "notes": ["Our DFT code projects the states on free atoms' orbitals, made orthogonal by Löwdin's method, and our own script averages over energy, so counts and shares are approximate.", "A shell's centre is the mean energy of the middle 80% of its filled states, over all its element's atoms, and its marks are the means around their 10% and 90% points. Its count includes its share of the bonds, so a formally empty shell has one too.", "In our tests against measurement (in arXiv:1505.05245 and arXiv:2007.11150), r²SCAN put the d states of Zn and Cd 1.6 to 3.2 eV too high.", "Energies are from the Fermi level, and states are counted down to −12 eV, or −17 for Zn 3d. A shell may have gaps between its marks, so its centre is a mean and needn't be a level. Weight in a distant band can pull a mark far out, and the centre too.", "Densities of states are of both spins, and are converged to about 5%, except beside narrow peaks and in dips. Those at the Fermi level are averaged over about 0.1 eV, so beside a steep edge they take in its tail."], "caution": "Some of these results are doubtful; see the notes after them.", "values": {"filled_shells": {"Cu 3d": {"electrons_per_atom": 9.9, "centre_eV": -3.19, "lower_mark_eV": -3.8, "upper_mark_eV": -2.6}, "Zn 3d": {"electrons_per_atom": 10.0, "centre_eV": -7.75, "lower_mark_eV": -7.9, "upper_mark_eV": -7.6}}, "states_at_the_fermi_level_per_eV_per_atom": 0.28, "mean_states_per_eV_per_atom_in_ranges_from_the_fermi_level": {"−1.5 to 0 eV": 0.32, "−0.3 to 0 eV": 0.29, "0 to 0.3 eV": 0.26, "0 to 1.5 eV": 0.26}, "shares_at_the_fermi_level_percent": {"Cu 3d": 8, "the rest": 92}, "states_at_the_fermi_level_per_eV_per_atom_of_its_element": {"Cu 3d": 0.053, "Zn 3d": 0.004}}, "structure": {"cell": {"a": 3.15, "c": 15.713}, "sites": [["Mg", "1a", 0, 0, 0], ["Mg", "2g", 0, 0, 0.1956], ["Mg", "2g", 0, 0, 0.3909], ["Cu", "2h", 0.5, 0.5, 0.0981], ["Cu", "2h", 0.5, 0.5, 0.293], ["Zn", "1d", 0.5, 0.5, 0.5]], "relaxed_in": "r²SCAN", "starting_structure": "a calculated one from the Alexandria database"}, "ground_state": {"method": "r²SCAN", "program": "our DFT code", "energy_above_hull_meV_per_atom": 71, "magnetic_order": "none"}, "notes_on_the_results": {"notes": ["Within 1.5 eV of the Fermi level the density of states, per eV and atom and averaged over about 0.1 eV, is highest (0.36) at −1.20 eV. Within 1.5 eV of the Fermi level it is lowest (0.23) at +1.30 eV.", "The rest of the states lies in shells that aren't named, such as most elements' outer s, or in no orbital, as between the atoms. At the Fermi level it is so large that the named shells are a poor description. Most metals' empty p shells aren't projected on, so their neighbours' counts and shares take in part of that weight."]}, "run_times": {"this_property": ["Our DFT code, r²SCAN single point with density of states (10 atoms, 363 k-points, 2,205-point k-mesh for the density of states): 17 s on 16 vCPUs (AMD EPYC)."]}}